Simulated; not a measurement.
{"formula": "Ba2Bi2O5", "space_group": "P2_1/c", "property": "core-level shift in X-ray photoemission", "of": {"line": "Ba 3d", "reference": "barium, in space group 229"}, "method": {"name": "r²SCAN without spin–orbit coupling, with a core electron taken out of one atom in a supercell of 36 atoms, and the valence electrons relaxed (ΔSCF). Our own script subtracts the reference crystal's result", "program": "VASP 6.6.1, with our DFT code and pydefect 0.10.1 for a charged supercell's images", "known_error": "In our tests on 16 lines of oxides with a gap, 11 shifts were 0.4 to 1.5 eV above the measured ones, by 1.1 on average, and the others, which were Ti's and those of the narrow-gap Bi₂O₂Se, were up to 0.8 below them."}, "notes": ["The hole leaves the supercell charged. The screening part includes a correction of +0.50 eV for its periodic images, with the electrons' permittivity of 4.4 to 5.2 that our DFT code gives in r²SCAN.", "Counted from the valence band's top, as the known error's measurements of such crystals are too, a shift tells as much of that top as of the atom's charge. Counted from the Fermi level, as most spectra are, the line would lie higher by up to that top's real distance from the conduction band. The top is r²SCAN's, whose error differs between kinds of state, so a small shift between two crystals with unlike tops may be the functional's.", "A positive shift is a higher binding energy than the reference's. The initial-state part is from the level's depth in the ground state, and the screening part is positive where the hole is screened less well than in the reference. Satellites, vibrations and surfaces are left out.", "The level's depth is from the crystal's own cell, and the screening part from two runs of the supercell with the same settings, with the hole and without. There the hole's atom is a species of its own, and the others may have softer PAW files.", "The reference was calculated at its measured structure.", "The remaining notes are on the crystal's structure and ground state.", "With spin–orbit coupling a gap in r²SCAN is usually too narrow, so it needn't be nearer the real one than the gap without."], "caution": "The crystal's structure or ground state is in some doubt; see the notes after the results.", "structure": {"cell": {"a": 7.415, "b": 7.543, "c": 6.167, "beta": 100.4}, "sites": [["Ba", "4e", 0.3664, 0.0759, 0.2243], ["Bi", "4e", 0.1293, 0.6199, 0.2298], ["O", "2a", 0, 0, 0], ["O", "4e", 0.3089, 0.7313, 0.961], ["O", "4e", 0.3138, 0.0874, 0.7567]], "relaxed_in": "r²SCAN", "starting_structure": "a calculated one from the Materials Project"}, "values": {"binding_energy_from_the_valence_band_top_eV": 778.65, "binding_energy_shift_eV": -1.85, "initial_state_part_eV": -3.62, "screening_part_eV": 1.76, "counted_from": "the valence band's top", "reference_counted_from": "the Fermi level"}, "ground_state": {"method": "r²SCAN", "program": "our DFT code", "energy_above_hull_meV_per_atom": 0, "magnetic_order": "none"}, "notes_on_the_results": {"notes": ["The remaining notes are on the crystal's structure and ground state.", "Learned potentials relaxed some other structures of this formula and put them higher, and DFT didn't calculate them, so one may still be lower.", "Without spin–orbit coupling, a wide gap in r²SCAN of an oxide of Bi is typically within about 10% of the measured edge of absorption."]}, "run_times": {"this_property": ["Our DFT code, r²SCAN DFPT permittivity and Born charges with their ground state (18 atoms, 60 k-points, 60-point k-mesh for the density and further k-points of its own for the field's response): 25 s on 16 vCPUs (AMD EPYC).", "pydefect, image-charge correction: 2 s on 4 vCPUs (AMD EPYC).", "Its runs, timed or not, include those on its reference."]}}